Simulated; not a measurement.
{"material": "amorphous SiO₂/largely crystalline HfO₂ with an oxide layer of 50% Ca and 50% Sm", "family": "dipole layers between amorphous silica and largely crystalline hafnia", "design": {"dopant": "Sm", "codopant": "Ca", "share": 50}, "added_cations_1e14_per_cm2": {"Ca": 3.63, "Sm": 3.63}, "method": "Learned potentials made this structure. NEP89 quenched the two films, and PET-MAD relaxed them, and then, with every mass set to 25 u, melted the middle of the stack at 5000 K, held it at 3200 K for 4.5 ps, cooled it to 1400 K in 9 ps and then to 100 K, and relaxed it. r²SCAN in our DFT code at 500 eV (PAW, Γ point, dipole correction) then relaxed it for up to 12 steps, towards 0.12 eV/Å. Atoms tagged 0 stayed where the potentials put them, and those tagged 2 moved as one body. The undoped stacks' and crystalline oxides' values were calculated beforehand in our DFT code, with the same PAW files. A threshold shift is the vacuum step of a blank, which is the same stack with a layer of HfO₂, less this stack's. The learned potential is poor for open 4f shells, so it melted Y in place of Sm, and only the DFT relaxation tells the two apart. There Sm is trivalent, with its 4f electrons held in the core, so their levels are left out of the gap.", "check_against_measurements": "This method missed its check: for six elements, differences between mean shifts were 0.32 V off, where 0.25 was allowed and predicting no change gives 0.44. That supports a large change's direction, and not its size. The other quantities are unchecked. No measured shift was compared for Ca. No measured shift was compared for Sm.", "limits": "There is no silicon channel, gate metal or fixed charge, and the layer was put at the interface by hand. The potentials have no explicit long-range electrostatics. PET-MAD's energies favour large dipoles more than r²SCAN's do, so it probably exaggerates differences between layers. The slab's free faces can set its gap. The melt's height is fixed by an assumed volume for each oxide, which the added thickness mostly repeats.", "note": "This is one small glass. Its step scatters from glass to glass by 0.6 to 1.2 V, depending on the layer, so only the mean of many is a prediction. A state's shares are as our DFT code divides it among the atoms, and another division would give other shares.", "caution": "Some of these results are doubtful; see the notes after them.", "zero_of_the_shifts": "The blank only adds HfO₂ to HfO₂, which should shift nothing, yet its vacuum step lies 0.26 ± 0.05 V from that of the stack with no layer, for an unknown cause. So the zero of these shifts is unsure by about that much, and those from the blank were mostly more negative than the measured ones.", "threshold_shift_of_all_cells_V": {"mean": -0.645, "standard_error": 0.078, "cells": 128, "mean_from_the_stack_with_no_layer": -0.38}, "r2SCAN": {"vacuum_step_hafnia_less_silica_eV": -1.58, "slab_gap_eV": 4.075, "highest_filled_state_shares": {"O": 0.94, "Si": 0.04, "Hf": 0.0, "Ca": 0.01, "Sm": 0.0}, "lowest_empty_state_shares": {"O": 0.45, "Si": 0.01, "Hf": 0.48, "Ca": 0.02, "Sm": 0.04}, "threshold_shift_V": -0.1, "largest_force_left_eV_per_angstrom": 1.715, "dopants": {"Ca": {"effective_coordination_number": 5.31, "oxygen_bond_angstrom": 2.341, "share_of_its_oxygens_on_Si": 0.48, "share_of_its_oxygens_on_Hf": 0.62}, "Sm": {"effective_coordination_number": 4.74, "oxygen_bond_angstrom": 2.299, "share_of_its_oxygens_on_Si": 0.56, "share_of_its_oxygens_on_Hf": 0.44}}, "Si_O_Si_bridges": 42, "oxygens_on_one_Si": 12, "O_O_bonds": 0}, "structure_from_the_learned_potentials": {"cell_angstrom": [10.5, 10.5, 29.0], "elements": "O O Si O O Si O Si Si O O O Si O O O O O O O O O O Si O O O O O Si Si O Si Si O O O O Si O O O O Si Si O Si Si Si O O Si Si O Si O O O Si O O O Si O Si O O Si O O O Si O O Hf O O O Hf O Hf O O O O O O Hf O O Hf O O O O O Hf O Hf O Hf O Hf O Hf Hf O Hf Hf Hf O Hf O O Hf O O Hf O Hf O Hf O O O O O O O O Hf Hf O Hf O O O O Hf O Hf O O O Ca Ca O O O Sm Ca Sm Sm O O Sm O O O O Ca O", "tags": "101110010000011110111100011001100101111000100010100000101101001000011010121221211211122112111121122211222212222121212122112212211112111222211212111111111111111111", "positions_angstrom": [[3.292, 7.727, 12.527], [4.267, 9.809, 8.903], [2.645, 1.243, 12.046], [8.513, 7.955, 16.503], [10.393, 3.3, 14.318], [1.011, 0.326, 6.856], [6.202, 9.382, 6.983], [7.071, 1.687, 13.015], [4.406, 6.244, 7.325], [1.91, 1.123, 5.755], [3.037, 5.492, 7.715], [6.726, 3.792, 5.295], [10.164, 8.204, 6.743], [1.057, 6.376, 10.158], [8.483, 1.544, 13.814], [3.95, 1.775, 12.778], [8.72, 3.714, 11.446], [7.624, 4.59, 7.713], [2.157, 8.976, 10.476], [6.28, 0.29, 13.247], [1.456, 2.259, 12.511], [2.726, 0.974, 10.43], [8.337, 10.475, 7.973], [10.288, 6.881, 9.285], [7.386, 8.302, 9.022], [1.705, 3.976, 9.417], [7.31, 8.947, 11.569], [5.408, 3.419, 7.577], [9.9, 5.67, 8.279], [2.056, 8.701, 12.105], [6.817, 9.26, 13.07], [10.489, 1.35, 7.561], [3.357, 1.663, 6.281], [1.772, 4.99, 10.712], [8.288, 2.269, 6.642], [0.695, 4.672, 12.042], [3.21, 4.975, 11.309], [2.239, 4.408, 14.23], [7.606, 7.727, 10.51], [9.252, 4.658, 5.791], [2.946, 2.609, 7.562], [0.332, 9.541, 6.13], [3.544, 7.612, 15.129], [2.288, 4.052, 7.891], [7.985, 3.82, 6.323], [8.599, 2.178, 9.277], [7.809, 2.855, 10.498], [4.647, 9.438, 7.362], [2.747, 10.135, 9.48], [0.233, 6.815, 6.108], [1.908, 10.267, 8.08], [6.268, 4.406, 8.566], [8.918, 1.454, 7.88], [4.84, 5.424, 5.959], [1.142, 3.656, 13.306], [10.433, 8.205, 8.357], [0.675, 8.205, 12.755], [6.512, 3.718, 9.98], [7.622, 9.087, 7.637], [9.25, 7.307, 10.48], [4.16, 0.255, 6.509], [5.475, 5.844, 8.533], [9.295, 2.322, 15.001], [4.175, 7.852, 7.115], [10.364, 5.351, 6.747], [8.543, 8.26, 6.584], [1.026, 4.237, 6.89], [4.346, 7.352, 13.734], [5.19, 6.02, 13.761], [4.233, 2.712, 5.365], [7.165, 1.696, 11.422], [5.255, 3.833, 5.98], [8.729, 6.201, 14.188], [6.885, 0.776, 23.644], [6.281, 2.703, 15.885], [6.888, 4.275, 23.654], [1.634, 0.774, 23.645], [8.761, 2.356, 18.61], [2.929, 9.516, 23.276], [0.704, 2.648, 18.02], [7.203, 6.055, 19.501], [9.655, 2.523, 21.885], [5.99, 0.784, 19.949], [0.524, 4.293, 20.111], [5.996, 6.398, 17.874], [9.326, 7.775, 23.697], [6.933, 6.022, 21.693], [7.086, 2.715, 19.649], [5.848, 4.335, 19.984], [6.93, 9.525, 21.687], [1.957, 6.003, 19.582], [0.55, 0.759, 19.947], [0.566, 7.701, 19.903], [8.338, 4.391, 19.953], [6.934, 2.532, 21.691], [3.11, 7.768, 19.855], [9.812, 4.15, 18.557], [1.682, 6.02, 21.693], [2.932, 2.519, 23.279], [6.886, 7.777, 23.646], [7.149, 9.382, 19.589], [6.074, 2.464, 17.948], [8.181, 9.522, 23.271], [4.402, 9.518, 21.885], [0.268, 0.773, 22.171], [8.182, 2.521, 23.275], [7.96, 9.13, 14.163], [8.182, 6.022, 23.278], [2.93, 6.017, 23.28], [0.267, 7.772, 22.172], [4.075, 7.769, 23.703], [4.583, 0.745, 18.237], [4.08, 4.268, 23.705], [5.548, 4.429, 16.037], [5.516, 7.77, 22.175], [8.367, 10.333, 18.368], [4.404, 6.02, 21.892], [10.075, 0.857, 18.066], [1.633, 7.769, 23.648], [0.27, 4.273, 22.175], [5.796, 7.746, 20.051], [1.903, 9.488, 19.528], [9.326, 0.77, 23.696], [9.653, 9.524, 21.879], [8.562, 5.62, 17.763], [4.074, 0.764, 23.698], [1.684, 2.529, 21.692], [3.424, 2.322, 17.921], [3.002, 4.288, 19.729], [5.35, 0.845, 16.09], [4.492, 7.805, 18.379], [5.521, 4.272, 22.179], [5.431, 8.61, 13.628], [2.104, 2.497, 19.525], [3.244, 6.249, 17.798], [4.406, 2.522, 21.891], [1.68, 9.52, 21.689], [9.33, 4.271, 23.699], [5.516, 0.77, 22.173], [0.634, 5.76, 18.004], [9.981, 7.566, 17.871], [1.637, 4.272, 23.653], [0.471, 9.472, 17.997], [9.654, 6.022, 21.889], [4.206, 0.075, 14.278], [7.406, 9.899, 16.298], [6.247, 2.826, 13.798], [9.72, 1.128, 16.03], [8.231, 3.291, 15.822], [8.945, 5.631, 12.115], [4.552, 4.343, 18.099], [2.208, 6.091, 15.858], [7.321, 5.959, 15.924], [3.141, 0.694, 19.815], [2.386, 10.232, 12.745], [9.819, 8.053, 14.485], [5.902, 9.363, 18.001], [3.372, 9.514, 17.951], [0.599, 7.445, 16.086], [8.364, 7.748, 19.399], [4.432, 4.125, 12.874], [7.083, 6.385, 11.158]]}, "structure_after_r2SCAN": {"cell_angstrom": [10.5, 10.5, 29.0], "elements": "O O Si O O Si O Si Si O O O Si O O O O O O O O O O Si O O O O O Si Si O Si Si O O O O Si O O O O Si Si O Si Si Si O O Si Si O Si O O O Si O O O Si O Si O O Si O O O Si O O Hf O O O Hf O Hf O O O O O O Hf O O Hf O O O O O Hf O Hf O Hf O Hf O Hf Hf O Hf Hf Hf O Hf O O Hf O O Hf O Hf O Hf O O O O O O O O Hf Hf O Hf O O O O Hf O Hf O O O Ca Ca O O O Sm Ca Sm Sm O O Sm O O O O Ca O", "tags": "101110010000011110111100011001100101111000100010100000101101001000011010121221211211122112111121122211222212222121212122112212211112111222211212111111111111111111", "positions_angstrom": [[4.031, 8.073, 12.184], [4.267, 9.809, 8.903], [2.684, 1.067, 12.054], [9.033, 8.08, 16.383], [10.473, 3.311, 14.166], [1.011, 0.326, 6.856], [6.202, 9.382, 6.983], [7.061, 1.557, 12.935], [4.406, 6.244, 7.325], [1.91, 1.123, 5.755], [3.037, 5.492, 7.715], [6.726, 3.792, 5.295], [10.164, 8.204, 6.743], [1.004, 6.299, 10.179], [8.5, 1.532, 13.732], [3.988, 1.585, 12.791], [8.612, 3.503, 11.617], [7.624, 4.59, 7.713], [2.244, 8.866, 10.363], [6.353, 0.114, 13.262], [1.462, 2.031, 12.499], [2.73, 0.9, 10.429], [8.337, 10.475, 7.973], [10.288, 6.881, 9.285], [7.386, 8.302, 9.022], [1.727, 3.928, 9.408], [7.392, 8.914, 11.52], [5.408, 3.419, 7.577], [9.9, 5.67, 8.279], [2.44, 8.545, 11.964], [7.171, 9.188, 13.091], [10.489, 1.35, 7.561], [3.357, 1.663, 6.281], [1.865, 4.971, 10.657], [8.288, 2.269, 6.642], [0.868, 4.468, 11.942], [3.341, 5.077, 11.149], [2.437, 4.173, 14.075], [7.624, 7.685, 10.485], [9.252, 4.658, 5.791], [2.946, 2.609, 7.562], [0.332, 9.541, 6.13], [3.722, 7.955, 14.802], [2.288, 4.052, 7.891], [7.985, 3.82, 6.323], [8.599, 2.178, 9.277], [7.755, 2.766, 10.506], [4.647, 9.438, 7.362], [2.762, 10.104, 9.446], [0.233, 6.815, 6.108], [1.908, 10.267, 8.08], [6.268, 4.406, 8.566], [8.918, 1.454, 7.88], [4.84, 5.424, 5.959], [1.294, 3.483, 13.211], [10.433, 8.205, 8.357], [1.344, 7.633, 12.686], [6.519, 3.708, 9.98], [7.622, 9.087, 7.637], [9.278, 7.369, 10.454], [4.16, 0.255, 6.509], [5.475, 5.844, 8.533], [9.388, 2.332, 14.837], [4.175, 7.852, 7.115], [10.364, 5.351, 6.747], [8.543, 8.26, 6.584], [1.026, 4.237, 6.89], [4.655, 7.409, 13.575], [4.856, 5.892, 13.679], [4.233, 2.712, 5.365], [7.061, 1.555, 11.334], [5.255, 3.833, 5.98], [9.088, 6.287, 14.033], [7.457, 0.838, 23.468], [6.433, 2.759, 15.737], [7.46, 4.338, 23.477], [2.206, 0.836, 23.468], [9.261, 2.433, 18.42], [3.502, 9.579, 23.099], [1.196, 2.705, 17.796], [7.748, 6.126, 19.348], [10.227, 2.586, 21.708], [6.513, 0.849, 19.789], [1.065, 4.297, 19.943], [6.494, 6.439, 17.75], [9.899, 7.838, 23.52], [7.505, 6.085, 21.516], [7.591, 2.764, 19.463], [6.39, 4.392, 19.828], [7.502, 9.588, 21.51], [2.496, 6.091, 19.412], [1.06, 0.837, 19.749], [1.106, 7.79, 19.727], [8.871, 4.446, 19.792], [7.506, 2.595, 21.514], [3.637, 7.854, 19.729], [10.329, 4.208, 18.416], [2.254, 6.082, 21.516], [3.504, 2.582, 23.102], [7.458, 7.839, 23.469], [7.665, 9.441, 19.413], [6.531, 2.524, 17.779], [8.753, 9.585, 23.094], [4.974, 9.581, 21.708], [0.84, 0.836, 21.994], [8.754, 2.584, 23.098], [8.496, 9.331, 13.974], [8.754, 6.085, 23.101], [3.503, 6.08, 23.103], [0.839, 7.835, 21.995], [4.647, 7.832, 23.526], [5.063, 0.809, 18.101], [4.652, 4.33, 23.528], [5.759, 4.517, 15.866], [6.088, 7.832, 21.998], [8.877, 10.418, 18.234], [4.976, 6.083, 21.715], [10.554, 0.928, 17.872], [2.206, 7.832, 23.471], [0.843, 4.336, 21.998], [6.328, 7.81, 19.891], [2.4, 9.566, 19.339], [9.898, 0.833, 23.519], [10.225, 9.586, 21.702], [9.087, 5.676, 17.61], [4.646, 0.827, 23.521], [2.256, 2.592, 21.515], [3.916, 2.415, 17.768], [3.508, 4.368, 19.582], [5.58, 0.892, 15.988], [4.999, 7.883, 18.247], [6.093, 4.335, 22.002], [6.123, 8.169, 13.85], [2.594, 2.574, 19.341], [3.759, 6.354, 17.65], [4.979, 2.585, 21.714], [2.252, 9.583, 21.512], [9.902, 4.333, 23.522], [6.088, 0.833, 21.996], [1.128, 5.797, 17.9], [10.492, 7.633, 17.68], [2.209, 4.335, 23.476], [0.972, 9.566, 17.787], [10.226, 6.085, 21.712], [4.308, -0.126, 14.365], [7.909, 10.003, 16.132], [6.249, 2.726, 13.681], [9.917, 1.183, 15.858], [8.379, 3.374, 15.615], [9.198, 5.538, 11.983], [5.046, 4.443, 18.012], [2.787, 6.033, 15.592], [7.761, 5.95, 15.811], [3.642, 0.775, 19.653], [2.383, 10.063, 12.708], [10.338, 8.104, 14.321], [6.406, 9.44, 17.833], [3.855, 9.574, 17.801], [1.081, 7.408, 15.984], [8.88, 7.808, 19.248], [4.47, 3.975, 12.662], [7.169, 6.308, 11.107]]}, "notes_on_the_results": {"known_limit": "Where our DFT code holds a lanthanide's 4f shell in the core, it uses pslibrary's PAW files with an added f projector. That projector was set by agreement with VASP, so a repeat in VASP isn't wholly independent. "}, "run_times": ["melt and quench of 2 cells with the learned potential PET-MAD, 64 runs (162 atoms): 2,143 to 5,808 s each on 4 vCPUs (AMD EPYC, Intel Xeon).", "r²SCAN relaxation in our DFT code, 128 runs (162 atoms): 126 to 911 s each on 16 vCPUs (AMD EPYC, Intel Xeon).", "HSE06 single point in our DFT code, 4 runs (162 atoms): 661 to 1,191 s each on 16 vCPUs (AMD EPYC, Intel Xeon)."]}